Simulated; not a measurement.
{"formula": "AcBi3S6", "space_group": "P2_1/m", "property": "point defect", "of": {"defect": "Sn on Bi's site", "site": ["Bi", "2e", 0.0551, 0.25, 0.1645]}, "method": {"name": "r²SCAN+rVV10 supercell at one k-point, searched from several starting structures in PBEsol, corrected for its size, and set against HSE06's band edges", "program": "VASP 6.6.1, with our DFT code for the band edges and the permittivity, and pydefect 0.10.1 for the correction", "known_error": "Twenty donors' levels were 0.15 eV from measured ones on average, but the seven deeper than 0.1 eV were 0.4 off and the worst 1.4; formation energies were 0.5 eV off for Schottky and Frenkel pairs, nearly all in halides, and a like calculation of neutral oxygen vacancies was 0.8 eV off."}, "notes": ["Only the nearest neighbours are listed, so longer bonds may be left out.", "The remaining notes are on the crystal's structure and ground state.", "Without spin–orbit coupling, the gap in r²SCAN+rVV10 of a compound of Pb, Bi or Po can be far wider than the real one, as it is in PbTe and Bi₂Te₃.", "With spin–orbit coupling a gap in r²SCAN+rVV10 is usually too narrow, so it needn't be nearer the real one than the gap without."], "caution": "Some of these results are doubtful; see the notes after them.", "structure": {"cell": {"a": 11.604, "b": 4.088, "c": 11.766, "beta": 107.63}, "sites": [["Bi", "2e", 0.0551, 0.25, 0.1645], ["Bi", "2e", 0.3445, 0.25, 0.9042], ["Bi", "2e", 0.814, 0.25, 0.5206], ["Ac", "2e", 0.4545, 0.25, 0.3059], ["S", "2e", 0.0256, 0.25, 0.3835], ["S", "2e", 0.0996, 0.25, 0.9259], ["S", "2e", 0.3816, 0.25, 0.5353], ["S", "2e", 0.5745, 0.25, 0.8969], ["S", "2e", 0.6994, 0.25, 0.2486], ["S", "2e", 0.7572, 0.25, 0.7247]], "relaxed_in": "r²SCAN+rVV10", "starting_structure": "a calculated one from the Open Quantum Materials Database"}, "values": {"host_band_gap_eV": 2.04, "stable_charges": [1, -1], "further_charges_may_be_stable": true, "transition_levels": [{"charges": "+1/-1", "above_valence_band_eV": 1.14, "below_conduction_band_eV": 0.9}], "formation_energy_with_fermi_level_at_valence_band_top_eV": {"+1": -0.51, "0": 0.7, "-1": 1.76}, "formation_energy_with_fermi_level_in_mid_gap_eV": 0.51, "growth_for_these_energies": {"favours_the_defect": "most", "chemical_potentials_from_elements_at_0_K_eV": {"Sn": -0.3, "Bi": -0.02}, "in_equilibrium_with": ["solid Bi₂S₃ from the Materials Project", "solid SnS from the Materials Project", "solid Ac₂SnS₅ (structure by analogy)"]}, "capture_of_a_carrier": {"charge_before": -1, "captures": "hole", "zero_phonon_line_eV": 1.07, "relaxation_energy_eV": 0.45, "mean_phonon_energy_meV": 24, "huang_rhys_factor": 18.8, "classical_barrier_to_nonradiative_capture_eV": 0.21, "emission_peak_if_radiative_eV": 0.61, "emission_width_at_300_K_eV": 0.37}}, "ground_state": {"method": "r²SCAN+rVV10", "program": "our DFT code", "energy_above_hull_meV_per_atom": 0, "magnetic_order": "none"}, "notes_on_the_results": {"notes": ["Charges from +1 to −1 were calculated, in a supercell of 60 atoms whose images lie 11.6 Å apart. There, at one mean-value k-point, away from Γ, VASP relaxed eleven defect structures with PBEsol, and then, with r²SCAN+rVV10, the best at each charge that the defect held. A relaxation stops, often at its first step in the second functional, once it is predicted to gain under 4 meV more in the first or 8 meV in the second, and that gain is counted. One that runs out of steps may have up to 50 meV left. The size correction (after Kumagai and Oba) uses a static permittivity of 22 to 51 by axis. Of three sites it is on the one that is lowest at a charge of −1, by 0.03 and 0.05 eV in PBEsol. Its other charges were started only there, and on another site its levels may differ.", "Aligned by the mean electrostatic potential, HSE06's valence-band top lies 0.29 eV below r²SCAN+rVV10's, and its conduction-band bottom 0.11 eV above r²SCAN+rVV10's, whose gap is 1.64 eV with the supercell's settings. These values leave out spin–orbit coupling, which narrows the ground state's gap by 0.62 eV. Unless it is said below, a deep level stays put while those edges move, so its depth changes by that edge's shift.", "The level (+1/−1) takes more than one electron at once, but there the charge 0 lies 0.07 eV higher, so near that a negative U isn't shown.", "At a charge of −1, it has 6 S at 2.75 to 3.09 Å, where Bi had 6 S at 2.70 to 3.00 Å. At a charge of +1, it has 6 S at 2.53 to 2.75 Å, where Bi had 6 S at 2.70 to 3.00 Å.", "At a charge of −1 the defect can capture a hole from the valence-band top, which frees 1.07 eV. The atoms then move, by 2.6 amu^½ Å in mass-weighted distance, and give 0.45 eV to phonons, so the emission peaks at 0.61 eV. Of that relaxation, 0.13 eV is the correction for the cell's size, mostly for the ions' polarisation beyond it. The motion and its forces are only those within the cell. By the forces that set off that motion, the phonons' mean energy is 24 meV, and so the Huang–Rhys factor is 19. That makes the band 0.25 eV wide at half its height in the cold, and 0.37 eV at 300 K. The two states' parabolas cross 0.21 eV up, which is the classical barrier to capture without light. Any error in HSE06's gap passes into these energies. This capture is at the level (0/−1), 1.07 eV above the valence-band top and 0.97 eV below the conduction-band bottom. That isn't among the levels above, since the state at a charge of 0 misses being stable by 0.07 eV where it comes nearest. In that state, with one unpaired electron and 35% of the atoms' spin on one Sn, it has 6 S at 2.61 to 2.95 Å, where Bi had 6 S at 2.70 to 3.00 Å. Stiff modes rule the phonons' mean energy, so the Huang–Rhys factor is a lower bound. In our tests in GaN, this method's emission peaks were 0.15 to 0.9 eV too low.", "With the Fermi level less than 0.51 eV above the valence-band top, or less than 0.28 eV below the conduction-band bottom, its energy is below zero, so it would form until it had pushed the Fermi level back."]}, "run_times": {"this_property": ["Our DFT code, r²SCAN single point, 2 runs (20 atoms): 63 s (18 k-points) and 72 s (84 k-points) on 4 vCPUs (Intel Xeon).", "Our DFT code, r²SCAN single point with band energies, 3 runs (20 atoms, 18 k-points): from 47 s (bands at 35 k-points) to 75 s (bands at 67 k-points) on 4 vCPUs (Intel Xeon), summing to 3.2 min.", "Our DFT code, r²SCAN single point with band energies (20 atoms, 48 k-points, bands at 4 k-points): 26 s on 16 vCPUs (Intel Xeon).", "Our DFT code, HSE06 single point with band energies (20 atoms, 15 k-points, bands at 3 k-points): 1.9 min on 32 vCPUs (Intel Xeon).", "Our DFT code, r²SCAN DFPT Γ-point phonons, permittivity and Born charges with their ground state (20 atoms, 36 k-points, 144-point k-mesh for the field's response in a reduced basis): 36 min on 16 vCPUs (Intel Xeon).", "Our DFT code, r²SCAN DFPT permittivity and Born charges with their ground state (20 atoms, 120 k-points, 384-point k-mesh for the field's response in a reduced basis): 20 min on 16 vCPUs (Intel Xeon).", "pydefect, finite-size charge corrections, 11 runs: 2 to 3 s each on 4 vCPUs (AMD EPYC), summing to 26 s.", "Its runs, timed or not, include those on the perfect crystal, and any on an element, but not those behind its hull of competing phases."]}}